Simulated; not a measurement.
{"film": "amorphous Ga–Zn oxide (Ga:Zn = 2:1)", "defect": "one or two trapped holes", "series": "Trapped holes in amorphous Ga–Zn oxide (Ga:Zn = 2:1), from site to site", "method": "Plane-wave PAW DFT in our DFT code, at the one k-point (¼, ¼, ¼) and at the film's own fixed lattice. r²SCAN found the structures, with the middle of a smooth cutoff at 330 eV in the searches and then at 540 eV. HSE06, DD-PBE0 and HISS are single points at those structures, at 510 eV. DD-PBE0 has 1/ε∞ = 0.313 of exact exchange, by the film's calculated ε∞, and HISS is a double range-separated hybrid. An even number of electrons was relaxed without spin, and then tested for a lower magnetic state in r²SCAN, but not in the hybrids. \"HSE06, relaxed\" is no single point, but has each structure converged again in HSE06. At each charge DFT relaxed starting structures about the site. Where a first round of those gave a form of the wanted sort, with an even number of electrons, a learned potential proposed more. The lowest form of that sort was taken, which needn't be the lowest in the cell. Where hops were searched, it then settled, step by step, into any lower minimum that it reaches with its charge kept, either over less than 0.2 eV or, if that minimum is no hop away, by a way no higher than its lowest hop. The film wasn't annealed about it. No atom comes or goes, and charge 0 is the perfect film. At +2 two O are bonded, as a peroxide. The first starts lay within about 3.5 Å of the chosen O, and were followed wherever they relaxed to. At +1 one hole is trapped, within 4.2 Å of the chosen O, and may lie on other atoms. A single hole counts as trapped if two atoms have at least 0.45 of its spin in r²SCAN, by Hirshfeld's moments. r²SCAN tends to spread a hole, and to distort the film too little about it. It may find none where a hybrid would, and the hybrids' single points may bind one too weakly. That, or a missed form, would make the correlation energy U too low. So a hole was also relaxed in HSE06 directly, with the metals pushed back from one O near the defect, and the spin set there. It began from r²SCAN's lowest minimum, or from the form with no hole, and r²SCAN's starts may include its result. In \"HSE06, relaxed\", levels and comparisons between sites take the lower of the two forms, unless that hole went over 4.2 Å away. Where it's over 0.1 eV the lower, those comparisons leave out the other methods' values that involve this charge, as a film's means always do. They leave out those values in every method where HSE06's hole didn't stay at the defect, and r²SCAN's lies over 0.2 eV above one that spread or went elsewhere. A formation energy has the Fermi level at the same method's conduction edge and has Kumagai and Oba's correction for a charge's images. A level (q/q′) is the Fermi level at which those charges' lowest forms tie. Unless they say otherwise, levels are counted from the same method's conduction edge in the perfect cell, with its atoms at rest, so a positive one is in the band. The valence edge is that cell's highest filled level, and a level under it means that the holes would rather be in the band. Two charges' forms may lie at different places, and what is calculated from both then includes the energy of that move. The edges are from a 2×2×2 mesh through Γ. Electrons that spread over more than a quarter of the atoms are the band's, and give no value. Atoms' charges and spins, lengths and harmonic wavenumbers are r²SCAN's, the last with all but the defect's own atoms held. A free energy adds the ideal gases, those atoms' modes and an O₂'s spin states, less the chosen O's three modes for each O of the film that those atoms include or replace, and no other change in the film's vibrations or edges. To see whether the glass itself had relaxed, each of r²SCAN's forms was undone and relaxed, which can miss a gain. A form one hop away wasn't, and may include one. It's the end of a hop that was recorded, and others may end lower. In, Ga and Zn count as bonded to O, F or N within 2.65, 2.35 and 2.5 Å, and to Cl within 0.35 more. Two anions are bonded within 2.1 Å, or 2.3 with Cl. A metal's count of O leaves out an added O₂. Its bond to O is broken or made if it passes that length by 0.15 Å on both sides. Coordinates are in Å from the middle of the defect's anions, or from the O that has most of a lone hole, as are a form's distances to the chosen site and to other forms. The film's change leaves out any atom that is added or taken out, with its bonds.", "film's_making": "The film is modelled by 8 cubic, periodic and stoichiometric cells of 168 atoms, with no surface and no hydrogen of their own. A learned potential cooled each from a melt, at 10 K/ps from 1,900 to 700 K, at no pressure. r²SCAN relaxed the cells to zero pressure, though a cube keeps a shear stress of about 1 GPa, and aged them: it put a vacancy (neutral, and +2) or a proton at each O, or a hydride beside each metal atom, relaxed, undid that and relaxed again, and kept any form that was over 0.04 eV lower with no O–O or metal–metal bond. A wider search can still find lower ones. A sputtered or ALD film isn't made so, and its structure may differ.", "known_errors": "At 30 sites of ten such defects in three compositions, r²SCAN's search was repeated with up to twice the starts and other random shakes. Of their 55 forms, 51 kept their energy within 0.05 eV. The other four differed by 0.3 to 0.5 eV (20 to 35% of r²SCAN's mean gap), two each way, so a search can miss a lower form. In cells four times as large, relaxed again in r²SCAN at the lower cutoff and with no new search, 55 formation energies moved by 0.13 eV, and 39 levels by 0.12 (root mean squares; both about 9% of that gap). Those of charged added O, of two holes and of two trapped electrons moved by up to 0.5. One lone hole spread further there. At the same structures, 16 r²SCAN levels differed in VASP by 0.04 eV, and 47 formation energies by 0.08 (root mean squares; 3 and 6% of that gap). From each method's conduction edge, 27 two-electron levels of added O, and of N, F or Cl in an O's place, lay on average 0.60 eV higher in r²SCAN than in the RPA with G₀W₀'s edge, and 0.42 higher in HSE06 (20 and 14% of G₀W₀'s gap). DD-PBE0's and HISS's differed from the RPA's by 2 and 4% of it (root mean squares).", "lab_check": "No energy or level of this defect in an amorphous film was compared with a measurement, so those and their trends with composition are unchecked. We found no sound measured energy of a peroxide of In, Ga or Zn. In crystals, the enthalpies of making Li₂O₂, SrO₂ and BaO₂ from their metals' oxides and O₂ were compared with measured ones, at 298 K and with r²SCAN's harmonic modes. HSE06's were too high by 0.29 eV for each added O (a root mean square; 49% of their size), which misses our bar of 0.2 eV, DD-PBE0's by 49%, HISS's by 41% and r²SCAN's by 27%. HSE06's changes between metals were off by 17% of the measured changes, within our bar of 50%. In crystalline β-Ga₂O₃ a spin resonance is put down to a hole that traps itself on one O, though that is disputed. r²SCAN's search found none there, which is a miss. HSE06's direct relaxation was added after that, and so doesn't count, but traps one, with its level 0.14 eV (3% of the gap) over the valence edge. HSE06's gap of amorphous InGaZnO₄ is 21% under measured ones, and DD-PBE0's and HISS's are 8 to 9% over.", "cell": {"atoms": "Ga48 Zn24 O96", "side_Å": 12.79, "film's_density_g/cm³": 5.08}, "site": "cell 5, site 141, an O that was chosen for having the largest share of its cell's highest filled level in r²SCAN", "that_O_in_the_perfect_film": {"its_metals_(and_how_many_O_each_has)": "Ga at 1.82 Å (4 O), Zn at 1.90 Å (4 O), Zn at 1.94 Å (5 O)", "Bader_charge_e": -1.29, "electron's_potential_energy_over_the_mean_at_O_eV": 0.82, "atoms_within_3.5_Å_of_it_xyz": "O 0.00 0.00 0.00; Ga -0.42 0.18 -1.77; Zn -1.81 -0.06 0.59; Zn 1.60 -1.06 -0.24; O -2.28 -0.06 -1.37; O 2.31 0.29 -1.48; Zn 0.33 -0.73 2.72; O 1.53 -1.91 1.75; O 2.83 0.52 1.26; O -0.28 -1.31 -2.85; O -1.64 -0.98 2.51; O 0.20 1.53 -2.88; O 1.39 -2.95 -0.62; O 0.84 1.07 3.06; O -2.58 1.30 1.72"}, "cell's_gap_eV": {"r²SCAN": 2.04, "HSE06": 3.27, "DD-PBE0": 4.62, "HISS": 4.23, "HSE06, relaxed": 3.29}, "calculated_static_permittivity_in_the_correction": 10.4, "charges": [{"charge": "+2", "starting_structures": "47, of which 5 shared their charge with a band, or had no bond to hold it", "it_is": "a peroxide ion", "bonds": ["O–O at 1.475 Å"], "its_anions": [{"atom": "O", "its_metals_(and_how_many_O_each_has)": "Ga at 1.96 Å (5 O), Zn at 2.22 Å (4 O)", "Bader_charge_e": -0.69}, {"atom": "O", "its_metals_(and_how_many_O_each_has)": "Ga at 1.94 Å (4 O), Ga at 1.96 Å (5 O)", "Bader_charge_e": -0.73}], "from_the_chosen_site_Å": 3.41, "film's_change": {"furthest_move": "O by 1.58 Å", "move_over_0.5_Å": "7 O, 3 Zn and 1 Ga", "bonds_broken": "4 Ga–O and 5 Zn–O", "bonds_made": "2 Ga–O and 4 Zn–O"}, "atoms_within_3.5_Å_xyz": "O 0.50 -0.46 0.30; O -0.50 0.46 -0.30; Ga 0.28 0.45 -2.10; Ga -0.97 1.81 1.02; Ga -0.32 -2.08 1.03; Zn 1.15 0.35 2.25; O -1.94 -1.82 0.20; O 1.76 1.52 -1.47; O 1.53 2.08 1.32; O -0.65 1.07 2.65; O -0.75 -1.03 -2.69; Zn -3.11 -0.27 0.53; O 0.79 -1.65 2.60; O -0.53 3.21 -0.08; O 1.11 -3.12 0.43; Ga 1.40 3.03 -0.35", "its_own_atoms'_wavenumbers_cm⁻¹": [909, 551, 460, 364, 265, 227], "formation_energy_eV": {"r²SCAN": 4.03, "HSE06": 4.53, "DD-PBE0": 5.68, "HISS": 5.39, "HSE06, relaxed": 4.56}, "of_which_the_images'_correction_in_r²SCAN_eV": 0.51}, {"charge": "+1", "starting_structures": "11, of which 10 spread the hole over many atoms", "atoms_with_at_least_0.1_of_the_hole's_spin": [{"atom": "O", "its_metals_(and_how_many_O_each_has)": "Ga at 1.90 Å (4 O), Ga at 1.98 Å (6 O), Zn at 2.22 Å (5 O)", "Bader_charge_e": -1.0, "spin": 0.5}, {"atom": "O", "its_metals_(and_how_many_O_each_has)": "Ga at 1.95 Å (5 O), Ga at 1.95 Å (6 O), Ga at 2.01 Å (5 O)", "Bader_charge_e": -1.16, "spin": 0.28, "from_the_first_Å": 2.39}], "from_the_chosen_site_Å": 3.24, "film's_change": {"furthest_move": "O by 0.74 Å", "move_over_0.5_Å": "1 O", "bonds_broken": "1 Zn–O", "bonds_made": "1 Zn–O"}, "atoms_within_3.5_Å_xyz": "O 0.00 0.00 0.00; Ga -0.09 1.45 1.23; Ga 1.09 -0.24 -1.64; Zn -2.01 -0.69 0.61; O 1.65 -1.68 -0.45; O -1.97 1.16 1.54; O 0.42 2.79 0.08; O -1.05 -2.57 0.74; Ga 0.82 -2.60 1.06; O -2.76 -0.06 -1.10; O 0.05 -1.56 -2.59; O 2.59 1.00 -1.26; O 0.46 1.33 -2.78; O 0.23 1.19 3.00; O 2.47 1.57 1.49; O 1.60 -1.68 2.46; Zn 1.89 0.21 2.81; Ga 2.34 2.53 -0.17", "formation_energy_eV": {"r²SCAN": 2.39, "HSE06": 2.93, "DD-PBE0": 3.55, "HISS": 3.49, "HSE06, relaxed": 2.89}, "of_which_the_images'_correction_in_r²SCAN_eV": 0.11, "the_hole_as_it_relaxed_in_HSE06_directly,_with_that_method's_lengths_and_spins": {"atoms_with_at_least_0.1_of_the_hole's_spin": [{"atom": "O", "its_metals_(and_how_many_O_each_has)": "Ga at 1.85 Å (4 O), Zn at 1.93 Å (4 O), Zn at 2.05 Å (5 O)", "spin": 0.54}, {"atom": "O", "its_metals_(and_how_many_O_each_has)": "Ga at 1.92 Å (4 O), Zn at 1.94 Å (4 O), Zn at 2.05 Å (4 O), Zn at 2.30 Å (5 O)", "spin": 0.25, "from_the_first_Å": 2.43}], "from_the_chosen_site_Å": 0.1, "from_the_other_charges'_forms_Å": {"+2": 3.4}, "film's_change": {"furthest_move": "O by 0.17 Å"}, "formation_energy_eV": {"HSE06, relaxed": 2.96}}}], "between_the_charges'_forms_in_r²SCAN_Å": {"+2 and +1": 1.1}, "levels_from_the_conduction_edge_eV": {"(+2/0)": {"r²SCAN": -2.01, "HSE06": -2.27, "DD-PBE0": -2.84, "HISS": -2.7, "HSE06, relaxed": -2.28}, "(+2/+1)": {"r²SCAN": -1.63, "HSE06": -1.6, "DD-PBE0": -2.13, "HISS": -1.9, "HSE06, relaxed": -1.67}, "(+1/0)": {"r²SCAN": -2.39, "HSE06": -2.93, "DD-PBE0": -3.55, "HISS": -3.49, "HSE06, relaxed": -2.89}}, "those_levels_over_the_valence_edge_eV": {"(+2/0)": {"r²SCAN": 0.03, "HSE06": 1.0, "DD-PBE0": 1.78, "HISS": 1.54, "HSE06, relaxed": 1.01}, "(+2/+1)": {"r²SCAN": 0.41, "HSE06": 1.67, "DD-PBE0": 2.49, "HISS": 2.33, "HSE06, relaxed": 1.62}, "(+1/0)": {"r²SCAN": -0.35, "HSE06": 0.34, "DD-PBE0": 1.07, "HISS": 0.74, "HSE06, relaxed": 0.4}}, "correlation_energy_U,_the_second_electron's_level_less_the_first's_eV": {"r²SCAN": -0.76, "HSE06": -1.33, "DD-PBE0": -1.42, "HISS": -1.59, "HSE06, relaxed": -1.22}, "notes": ["At charge +1, r²SCAN's search also reached a form that is 0.20 eV lower, but isn't counted, as it spreads its hole over many atoms.", "In r²SCAN the level (+1/0) is under the valence edge, so that charge's holes would rather be in the band."], "note_on_the_runs": "A run of rough relaxations has up to four, with the time of all and the steps of the longest.", "run_times": ["rough r²SCAN relaxations of a search, in our DFT code, 32 runs (168 atoms): 62 to 1,666 s each on 4 vCPUs (AMD EPYC, Intel Xeon).", "relaxations with a learned potential, and not DFT (168 atoms): 6 s on one shared H100.", "r²SCAN relaxation and single point, in our DFT code, 4 runs (168 atoms): 166 to 436 s each on 8 vCPUs (AMD EPYC, Intel Xeon).", "single points in HSE06, DD-PBE0, HISS, with the search for lower states, in our DFT code, 3 runs (168 atoms): 36 to 128 s each on one H100.", "HSE06 relaxation and single point, in our DFT code, 4 runs (168 atoms): 25 to 60 s each on one H100.", "r²SCAN force constants by finite differences, in our DFT code, 2 runs (168 atoms): 183 to 356 s each on 8 vCPUs (AMD EPYC).", "single points in r²SCAN, HSE06, DD-PBE0, HISS, with the search for lower states, in our DFT code (168 atoms): 124 s on one H100.", "single points in HSE06, with the search for lower states, in our DFT code (168 atoms): 37 s on one H100."]}